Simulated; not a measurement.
{"formula": "C10H4Cl2N2S", "space_group": "P-1", "property": "Bader charges", "method": {"name": "r²SCAN+rVV10, with Bader's analysis of the density", "program": "our DFT code", "known_error": "In our tests on over 100 crystals, our DFT code's and VASP's mean charges of an element differed by 0.01 e in the median, and by about 0.3 e at most, in perchlorates, where our DFT code's match a calculation with all the electrons."}, "notes": ["Sites are numbered by element in the order of the structure's list, and are given only where an element's atoms differ by 0.05 e or more.", "A Bader charge is not an oxidation state: in a salt it's usually smaller, and in an alloy it also counts how the atoms share the space.", "Our own script averages the atoms' charges, and gives any maximum of the density on a bond between two like atoms of a non-metal or metalloid to those atoms."], "caution": "The crystal's structure or ground state is in some doubt; see the notes after the results.", "values": {"mean_charges_e": {"C": 0.16, "H": 0.07, "N": -1.38, "S": 1.36, "Cl": -0.21}, "charges_of_unlike_sites_e": {"C1": -0.02, "C2": -0.03, "C3": 0.1, "C4": -0.02, "C5": -0.02, "C6": 0.04, "C7": -0.01, "C8": 0.83, "C9": -0.01, "C10": 0.69}, "mean_basin_volumes_Å3": {"C": 9.3, "H": 7.1, "N": 15.9, "S": 21.7, "Cl": 29.2}}, "structure": {"cell": {"a": 6.647, "b": 8.581, "c": 9.459, "alpha": 67.71, "beta": 82.33, "gamma": 70.02}, "sites": [["C", "2i", 0.1525, 0.3066, 0.3436], ["C", "2i", 0.1799, 0.3295, 0.1897], ["C", "2i", 0.1937, 0.0682, 0.6143], ["C", "2i", 0.2032, 0.1337, 0.4499], ["C", "2i", 0.2559, 0.1836, 0.1415], ["C", "2i", 0.262, 0.8857, 0.6707], ["C", "2i", 0.2803, 0.9867, 0.401], ["C", "2i", 0.2865, 0.7505, 0.8172], ["C", "2i", 0.3066, 0.0111, 0.2465], ["C", "2i", 0.3194, 0.8286, 0.5364], ["H", "2i", 0.0949, 0.4193, 0.3808], ["H", "2i", 0.1453, 0.4623, 0.1045], ["H", "2i", 0.2753, 0.2067, 0.0203], ["H", "2i", 0.366, 0.8979, 0.2101], ["N", "2i", 0.355, 0.5821, 0.8428], ["N", "2i", 0.3929, 0.6663, 0.5403], ["S", "2i", 0.4284, 0.5037, 0.7049], ["Cl", "2i", 0.1066, 0.2107, 0.7119], ["Cl", "2i", 0.2173, 0.8094, 0.9784]], "relaxed_in": "r²SCAN+rVV10", "starting_structure": "a measured one from the Crystallography Open Database"}, "ground_state": {"method": "r²SCAN+rVV10", "program": "our DFT code", "energy_above_hull_meV_per_atom": 334, "magnetic_order": "none"}, "notes_on_the_results": {"notes": ["The remaining notes are on the crystal's structure and ground state.", "Its volume ends 7% smaller than in the measured structure from which it began. The calculation leaves out thermal and zero-point expansion.", "In our tests on crystals of molecules, so narrow a gap in r²SCAN+rVV10 was typically 25 to 40% narrower than HSE06's, which may itself be too narrow."]}, "run_times": {"this_property": ["Our DFT code, r²SCAN+rVV10 single point with Bader charges (38 atoms, 112 k-points): 28 s on 16 vCPUs (AMD EPYC)."]}}